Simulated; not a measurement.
{"reaction": "[AlHMe2]2 → 2 AlHMe2", "what": "Splitting the dimer of hydridodimethylaluminium (DMAH), in the gas", "ligands": {"Me": "methyl"}, "about": "Each species is calculated as one uncharged molecule in vacuum, in its lowest form found, whatever its form in a real solid, liquid or vapour. Molecules are chosen to fill series, and some have never been made.", "series": ["Splitting the dimer of MHMe2, in the gas", "Splitting the dimer of AlMe2Z, in the gas"], "method": {"program": "The DFT code, in Gaussian basis sets, with all electrons and scalar relativity (X2C).", "structures": "Shapes, conformers and spins were searched with the learned potential OrbMol-v2. The lowest few of each spin were then relaxed in PBE0-D3(BJ), which also gave the harmonic vibrations. That used x2c-TZVPPall on C and H, and the energies' basis on other atoms.", "energies": "Single points on those structures, each with a search for lower electronic states, in x2c-TZVPPall (quadruple zeta from K on) with added diffuse functions, and with no counterpoise correction. Open shells are unrestricted, and so is a singlet where that lowers it. Each species has the spin that is lowest in ωB97M-V, which is the main method. ωB97M(2) is a double hybrid.", "CCSD(T)": "On restricted Hartree–Fock orbitals, in x2c-TZVPPall, plus MP2's change on going to x2c-QZVPPall with added diffuse functions. Hf to Hg instead have cc-pwCVTZ-PP and cc-pwCVQZ-PP, with core potentials. The valence is correlated, with any shells just under it, and the rest is frozen. It isn't extrapolated to a complete basis.", "thermal_terms": "An ideal gas at 1 bar, of rigid rotors with PBE0-D3(BJ)'s unscaled harmonic vibrations. The entropy of modes under about 100 cm⁻¹ is damped by Grimme's formula. Only one conformer counts, so entropies and free energies of floppy molecules are rough. All the methods share these terms, and the spin–orbit shift.", "charges_and_bond_orders": "Intrinsic charges and spin populations come from the DFT code's own form of intrinsic atomic orbitals, and bond orders are Wiberg–Mayer indices in similar orbitals.", "spin_orbit_coupling": "Only degenerate radicals' first-order lowering is counted, from their PBE0 orbitals, or for a free atom from the DFT code's built-in PBE atom."}, "check_against_measurements": "This reaction counts as unchecked, as the check had too few cases like it. On 20 measured enthalpies of splitting dimers (halides of Li, Na, K, Al, Ga, In, Sn and Fe, and Al2Me6), ωB97M-V is off by a mean of 5 kJ/mol (3.1%), and passes the marks that were set beforehand.", "check_of_the_search": "Of 139 random reactions that were searched again, with 2.5 times the effort and other random starts, 0 of 263 species and 2 of 32 saddles came out over 4 kJ/mol lower. The largest fall in a barrier was 41 kJ/mol (13%). The reaction enthalpies moved by a mean of 0.1 kJ/mol (0.04%). That leaves out 1 whose repeat hadn't ended.", "products_less_reactants": {"enthalpy_at_298_K_kJ_per_mol": {"ωB97M-V": 139.5, "PBE0-D3(BJ)": 153.6, "r²SCAN-D4": 155.1, "ωB97M(2)": 141.6, "CCSD(T)": 145.0}, "agreement": "The 5 values agree on its sign. They span 16 kJ/mol, or 11% of ωB97M-V's.", "its_parts_kJ_per_mol": {"ωB97M-V electronic energy": 152.1, "spin–orbit shift": 0.0, "PBE0-D3(BJ) zero-point energy": -15.7, "heating to 298 K": 3.1}, "PBE0-D3(BJ)_entropy_at_298_K_J_per_mol_K": 188, "ωB97M-V_Gibbs_energy_at_1_bar_kJ_per_mol": {"298 K": 83, "500 K": 45, "700 K": 7}, "D3(BJ)_dispersion's_part_of_PBE0's_value_kJ_per_mol": 12.4}, "ceilings_on_the_rate": {"method": "A rough ceiling, as no path was searched: the equilibrium constant, times the rate at which the two products would rejoin if every collision of hard spheres 5 Å across did so, and at most kT/h. A barrier to rejoining, a change of spin or the need to line up makes the real rate lower, perhaps by powers of ten. It's the forward rate alone, in the high-pressure limit, so a small molecule at a reactor's pressure can be far slower, and a surface far faster. The rates aren't checked against measurements, and an error of 10 kJ/mol changes one 8-fold at 300 °C. The methods share their entropies, whose error can be tenfold too, and isn't in the spread.", "200 °C": {"log10_of_the_rate_per_s": {"ωB97M-V": 4.0, "PBE0-D3(BJ)": 2.5, "r²SCAN-D4": 2.3, "ωB97M(2)": 3.8, "CCSD(T)": 3.4}, "spread_across_methods_in_powers_of_ten": 1.7, "in_ωB97M-V": {"set_by": "the products' parting", "ΔH_kJ_per_mol": 139, "log10_of_the_prefactor_of_exp(−ΔH/RT)_per_s": 19.4}}, "300 °C": {"log10_of_the_rate_per_s": {"ωB97M-V": 6.7, "PBE0-D3(BJ)": 5.4, "r²SCAN-D4": 5.3, "ωB97M(2)": 6.5, "CCSD(T)": 6.2}, "spread_across_methods_in_powers_of_ten": 1.4, "in_ωB97M-V": {"set_by": "the products' parting", "ΔH_kJ_per_mol": 138, "log10_of_the_prefactor_of_exp(−ΔH/RT)_per_s": 19.3}}, "400 °C": {"log10_of_the_rate_per_s": {"ωB97M-V": 8.5, "PBE0-D3(BJ)": 7.4, "r²SCAN-D4": 7.3, "ωB97M(2)": 8.4, "CCSD(T)": 8.1}, "spread_across_methods_in_powers_of_ten": 1.2, "in_ωB97M-V": {"set_by": "the products' parting", "ΔH_kJ_per_mol": 137, "log10_of_the_prefactor_of_exp(−ΔH/RT)_per_s": 19.2}}}, "species": [{"species": "[AlHMe2]2", "name": "hydridodimethylaluminium dimer", "formula": "C4H14Al2", "spin": "singlet", "starts_relaxed": {"by the learned potential": 48, "by DFT, until clearly higher": 1}, "in_PBE0-D3(BJ)": {"bonds_to_the_centre": [{"ligand": "H", "count": 2, "binds": "bridging", "distances_Å": {"Al–H": [1.747, 1.748]}, "sum_of_those_bonds'_orders": 0.87, "ligand's_intrinsic_charge_e": -0.23}, {"ligand": "Me", "count": 4, "distances_Å": {"Al–C": 1.951}, "bond_order": 0.85, "relaxed_force_constant_N_per_m": 231, "ligand's_intrinsic_charge_e": -0.37}], "angles_degrees": {"C–Al–C": [127], "C–Al–H": [109, 110], "H–Al–H": [83]}, "distance_between_the_centres_Å": 2.612, "bond_order_between_the_centres": 0.31, "centre's_charge_e": {"intrinsic": 0.96, "Bader": 2.3}, "dipole_moment_D": 0.01, "highest_filled_level_eV": -7.68, "orbital_gap_eV": 7.29, "zero_point_energy_kJ_per_mol": 418.9, "entropy_at_298_K_J_per_mol_K": 444, "strongest_harmonic_infrared_bands_[cm⁻¹,km/mol]": [[720, 259], [835, 310], [1272, 274], [1441, 220], [1455, 1011]], "atoms_Å": "Al 0.000 0.000 0.000; H 0.946 0.244 -1.449; C -0.714 -1.816 0.013; H 0.043 -2.534 0.340; H -1.065 -2.131 -0.972; H -1.557 -1.900 0.705; C 0.834 0.943 1.490; H 0.151 1.015 2.341; H 1.725 0.414 1.840; H 1.137 1.957 1.222; Al -0.185 1.304 -2.255; H -1.128 1.062 -0.805; C -1.021 0.355 -3.740; H -1.897 0.896 -4.110; H -1.348 -0.649 -3.460; H -0.330 0.255 -4.582; C 0.523 3.122 -2.275; H 1.271 3.245 -3.063; H -0.270 3.850 -2.470; H 0.993 3.394 -1.328"}}, {"species": "AlHMe2", "name": "hydridodimethylaluminium (DMAH)", "formula": "C2H7Al", "spin": "singlet", "starts_relaxed": {"by the learned potential": 16, "by DFT, until clearly higher": 1}, "in_PBE0-D3(BJ)": {"bonds_to_the_centre": [{"ligand": "H", "count": 1, "distances_Å": {"Al–H": 1.593}, "bond_order": 0.9, "relaxed_force_constant_N_per_m": 203, "ligand's_intrinsic_charge_e": -0.25}, {"ligand": "Me", "count": 2, "distances_Å": {"Al–C": 1.953}, "bond_order": 0.84, "relaxed_force_constant_N_per_m": 229, "ligand's_intrinsic_charge_e": -0.39}], "angles_degrees": {"C–Al–C": [121], "C–Al–H": [119, 120]}, "centre's_charge_e": {"intrinsic": 1.03, "Bader": 2.27}, "dipole_moment_D": 0.67, "highest_filled_level_eV": -7.76, "orbital_gap_eV": 6.87, "zero_point_energy_kJ_per_mol": 201.6, "entropy_at_298_K_J_per_mol_K": 316, "strongest_harmonic_infrared_bands_[cm⁻¹,km/mol]": [[710, 130], [740, 80], [776, 264], [1216, 54], [1884, 245]], "atoms_Å": "Al 0.000 0.000 0.000; H -1.112 -0.915 -0.681; C -0.494 1.126 1.518; H -1.527 1.475 1.458; H 0.158 1.996 1.629; H -0.413 0.551 2.447; C 1.837 -0.031 -0.665; H 2.546 -0.225 0.146; H 2.001 -0.779 -1.443; H 2.112 0.944 -1.080"}}], "notes_on_the_results": {"remarks": ["The dimer is bridged by 2 H."]}, "run_times": ["search over shapes, conformers and spins, with the learned potential OrbMol-v2, 2 runs (10 to 20 atoms): 14 to 103 s each on 4 vCPUs (AMD EPYC).", "PBE0-D3(BJ) relaxations and vibrations, in the DFT code (20 atoms): 96 s on 8 vCPUs (AMD EPYC).", "single points in four functionals, with PBE0's charges and bond orders, in the DFT code (20 atoms): 73 s on 8 vCPUs (AMD EPYC).", "PBE0-D3(BJ) relaxations and vibrations, in the DFT code (10 atoms): 19 s on 4 vCPUs (AMD EPYC).", "single points in four functionals, with PBE0's charges and bond orders, in the DFT code (10 atoms): 32 s on 4 vCPUs (AMD EPYC).", "CCSD(T) in a triple-zeta basis, and MP2 in a quadruple-zeta one, in the DFT code (20 atoms): 257 s on 16 vCPUs (AMD EPYC).", "CCSD(T) in a triple-zeta basis, and MP2 in a quadruple-zeta one, in the DFT code (10 atoms): 8 s on 8 vCPUs (AMD EPYC)."]}